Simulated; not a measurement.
{"formula": "C6H3ClF5N", "space_group": "P-1", "property": "spin–orbit splittings at the band edges", "method": {"name": "r²SCAN with spin–orbit coupling", "program": "dft", "known_error": "In our tests on 11 semiconductors with no atom heavier than tellurium, r²SCAN's split-off energies were typically 5% under the measured ones (in Carrier and Wei, arXiv:cond-mat/0403409), while its gaps are usually too narrow, and its spin splittings have had only one test against measurement (Sakano et al., arXiv:1205.3005)."}, "notes": ["The bands, and so the gap, were made self-consistent with spin–orbit coupling, with no atom moved.", "The crystal has an inversion, which with time reversal keeps every level twofold, so no band's spins are split.", "Coordinates of k are in the reciprocal axes of the conventional cell.", "The remaining notes are on the crystal's structure and ground state.", "In a crystal of molecules, the gap in r²SCAN+rVV10 was typically 35 to 45% narrower than by G₀W₀ in our tests."], "structure": {"cell": {"a": 4.835, "b": 6.175, "c": 13.142, "alpha": 96.27, "beta": 95.37, "gamma": 99.16}, "sites": [["C", "2i", 0.0445, 0.2476, 0.0978], ["C", "2i", 0.0748, 0.9055, 0.7488], ["C", "2i", 0.1394, 0.8897, 0.8524], ["C", "2i", 0.1729, 0.2118, 0.3057], ["C", "2i", 0.2926, 0.3668, 0.1516], ["C", "2i", 0.356, 0.347, 0.255], ["H", "2i", 0.0882, 0.252, 0.4581], ["H", "2i", 0.2249, 0.0215, 0.4232], ["H", "2i", 0.4345, 0.2686, 0.4446], ["N", "2i", 0.2339, 0.1904, 0.4126], ["Cl", "2i", 0.2085, 0.7091, 0.4432], ["F", "2i", 0.0159, 0.7389, 0.0018], ["F", "2i", 0.2575, 0.0309, 0.7005], ["F", "2i", 0.3764, 1.0053, 0.9038], ["F", "2i", 0.4019, 0.5432, 0.695], ["F", "2i", 0.4732, 0.4939, 0.1039]], "relaxed_in": "r²SCAN+rVV10", "starting_structure": "a measured one from the Crystallography Open Database"}, "values": {"r²SCAN_gap_without_the_coupling_eV": 4.0, "r²SCAN_gap_with_the_coupling_eV": 4.0, "valence_top_at": "zone-boundary point k = (−0.5, 0.5, 0.5)", "conduction_bottom_at": "Γ", "valence_spin_splitting_meV": 0, "valence_spin_splitting_coefficient_α_eV_Å": 0, "conduction_spin_splitting_meV": 0, "conduction_spin_splitting_coefficient_α_eV_Å": 0}, "ground_state": {"method": "r²SCAN+rVV10", "program": "dft", "energy_above_hull_meV_per_atom": 255, "magnetic_order": "none"}, "notes_on_the_results": {"notes": ["Without the coupling, neither edge is a threefold level that lies clear of the other bands, so no split-off energy is given.", "The remaining notes are on the crystal's structure and ground state.", "Its volume ends 7% smaller than in the measured structure from which it began. The calculation leaves out thermal and zero-point expansion."]}, "run_times": {"this_property": ["r²SCAN single point, 2 runs (32 atoms): 7 s (30 k-points) and 13 s (120 k-points) on 16 vCPUs (AMD EPYC).", "r²SCAN single point with band energies, 2 runs (32 atoms, 30 k-points): 9 s (bands at 30 k-points) and 21 s (bands at 131 k-points) on 16 vCPUs (AMD EPYC).", "r²SCAN+SOC single point with band energies (32 atoms, 30 k-points, with a search for the band edges over many further k-points): 32 s on 16 vCPUs (AMD EPYC).", "Together these used 22 vCPU-minutes."]}}